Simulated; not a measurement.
{"formula": "Cu2Sb2Se5", "space_group": "C2/m", "property": "orbital make-up of the electronic states", "method": {"name": "r²SCAN+rVV10, with Löwdin's projections of the states", "program": "our DFT code", "known_error": "In our tests on 61 crystals, our DFT code and VASP agreed within 0.05 eV on a centre and 1 point on a share nine times in ten, but another choice of orbitals often changes a share by 10 to 60% of itself, and typically moves a centre by 0.1 eV, or by 0.3 for an early metal's d and 0.7 for a metal's p."}, "notes": ["Our DFT code projects the states on free atoms' orbitals, made orthogonal by Löwdin's method, and our own script averages over energy, so counts and shares are approximate.", "A shell's centre is the mean energy of the middle 80% of its filled states, over all its element's atoms, and its marks are the means around their 10% and 90% points. Its count includes its share of the bonds, so a formally empty shell has one too.", "Energies are from the Fermi level, and states are counted down to −12 eV, or −17 for Sb 5s, Sb 5p and Se 4p. A shell may have gaps between its marks, so its centre is a mean and needn't be a level. Weight in a distant band can pull a mark far out, and the centre too.", "Densities of states are of both spins, and are converged to about 5%, except beside narrow peaks and in dips. Those at the Fermi level are averaged over about 0.1 eV, so beside a steep edge they take in its tail.", "The rest of the states lies in shells that aren't named, such as most elements' outer s, or in no orbital, as between the atoms. Most metals' empty p shells aren't projected on, so their neighbours' counts and shares take in part of that weight.", "These states are calculated without spin–orbit coupling, which would split Sb 5p and Se 4p."], "values": {"filled_shells": {"Cu 3d": {"electrons_per_atom": 9.6, "centre_eV": -2.54, "lower_mark_eV": -3.9, "upper_mark_eV": -1.1}, "Sb 5s": {"electrons_per_atom": 1.8, "centre_eV": -8.79, "lower_mark_eV": -13.3, "upper_mark_eV": -2.3}, "Sb 5p": {"electrons_per_atom": 2.6, "centre_eV": null, "lower_mark_eV": null, "upper_mark_eV": -1.4}, "Se 4p": {"electrons_per_atom": 4.5, "centre_eV": -2.92, "lower_mark_eV": -5.6, "upper_mark_eV": -0.6}}, "states_at_the_fermi_level_per_eV_per_atom": 0.53, "mean_states_per_eV_per_atom_in_ranges_from_the_fermi_level": {"−1.5 to 0 eV": 0.77, "−0.3 to 0 eV": 0.66, "0 to 0.3 eV": 0.42, "0 to 1.5 eV": 0.16}, "shares_at_the_fermi_level_percent": {"Se 4p": 66, "Cu 3d": 24, "Sb 5p": 4, "Sb 5s": 2, "the rest": 3}, "states_at_the_fermi_level_per_eV_per_atom_of_its_element": {"Cu 3d": 0.56, "Sb 5s": 0.059, "Sb 5p": 0.1, "Se 4p": 0.63}}, "structure": {"cell": {"a": 17.491, "b": 3.935, "c": 6.485, "beta": 98.25}, "sites": [["Cu", "4i", 0.1284, 0, 0.896], ["Sb", "4i", 0.4284, 0, 0.6652], ["Se", "2a", 0, 0, 0], ["Se", "4i", 0.1536, 0, 0.5474], ["Se", "4i", 0.3279, 0, 0.927]], "relaxed_in": "r²SCAN+rVV10", "starting_structure": "a calculated one from the Alexandria database"}, "ground_state": {"method": "r²SCAN+rVV10", "program": "our DFT code", "energy_above_hull_meV_per_atom": 77, "magnetic_order": "none"}, "notes_on_the_results": {"notes": ["Part of Sb 5p lies far down, among the s bands, which pull its lower mark down to −11.0 eV, and can pull its centre too, which comes out at −4.10 eV, so neither is given as a value.", "Within 1.5 eV of the Fermi level the density of states, per eV and atom and averaged over about 0.1 eV, is highest (0.90) at −1.15 eV. Within 1.5 eV of the Fermi level it is lowest (0.002) at +0.90 eV."]}, "run_times": {"this_property": ["Our DFT code, r²SCAN+rVV10 single point with density of states (9 atoms, 486 k-points, 2,890-point k-mesh for the density of states): 75 s on 16 vCPUs (AMD EPYC)."]}}